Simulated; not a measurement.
{"formula": "La3Hf2O4N3", "space_group": "Imm2", "property": "band gap", "method": {"name": "HSE06, without phonons or spin–orbit coupling, but for the values that name the coupling", "program": "dft", "known_error": "In our tests on 150 semiconductors to which it gave 1 to 4 eV, HSE06 missed the measured gap by 0.3 eV on average, and was up to about 1 eV too narrow in ionic ones."}, "notes": ["The change that spin–orbit coupling makes to the gap is from HSE06 made self-consistent with it."], "structure": {"cell": {"a": 4.254, "b": 20.898, "c": 4.086}, "sites": [["La", "2a", 0, 0, 0], ["La", "4d", 0, 0.1832, 0.1291], ["Hf", "4d", 0, 0.4004, 0.1183], ["O", "4d", 0, 0.2928, 0.1237], ["O", "4d", 0, 0.3851, 0.6286], ["N", "2b", 0, 0.5, 0.1859], ["N", "4d", 0, 0.1034, 0.6531]], "relaxed_in": "r²SCAN", "starting_structure": "a calculated one from the Alexandria database"}, "values": {"band_gap_eV": 2.88, "gap_type": "direct", "valence_top_at": "Γ", "conduction_bottom_at": "Γ", "least_direct_gap_eV": 2.88, "band_gap_with_spin_orbit_eV": 2.86, "least_direct_gap_with_spin_orbit_eV": 2.86}, "ground_state": {"method": "r²SCAN", "program": "dft", "energy_above_hull_meV_per_atom": 80, "band_gap_eV": 2.15, "band_gap_with_spin_orbit_eV": 2.14, "magnetic_order": "none"}, "run_times": {"this_property": ["HSE06 single point with band energies (12 atoms, 64 k-points, bands at 4 k-points): 24 s on 16 vCPUs (AMD EPYC).", "HSE06 single point (12 atoms, 25 k-points): 10 s on 16 vCPUs (AMD EPYC).", "HSE06+SOC single point (12 atoms, 25 k-points): 67 s on 16 vCPUs (AMD EPYC).", "Together these used 27 vCPU-minutes."]}}